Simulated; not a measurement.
{"formula": "BaCrSn2F8", "space_group": "P-1", "property": "effective masses", "method": {"name": "r²SCAN+U+rVV10 without spin–orbit coupling or phonons, as the bare bands' conductivity masses, averaged over each edge's carriers at 300 K", "program": "The DFT code and BoltzTraP2 26.3.1"}, "notes": ["A carrier's mass is the harmonic mean over directions.", "The distance to the next band is the least at one k-point, among the states within 0.1 eV of the edge.", "The moments are held in their order, which a real crystal may have lost at 300 K. Another order, even of nearly the same energy, can halve or double a heavy mass.", "Values are capped at 50 mₑ. A heavier mass is only rough, and the interpolation's noise can make it far too light.", "These masses can depend strongly on the U, and with the same U two codes differed by a quarter in one of our tests. Real carriers in such a crystal may hop as small polarons, which are left out.", "The remaining notes are on the crystal's structure and ground state.", "In our tests on five chlorides and bromides, the gap in r²SCAN with a U was up to 1.5 eV too narrow. We have tested no fluoride, whose gap may be several eV too narrow.", "r²SCAN+U+rVV10 can choose the wrong magnetic order, or give one to a crystal that really has none."], "caution": "Some of these results are doubtful; see the notes after them.", "values": {"electron_mass_mₑ": 0.86, "electron_masses_by_direction_mₑ": {"at 4° from the normal to the ac plane": 0.63, "at 5° from the normal to the bc plane": 0.95, "at 3° from c": 1.2}, "electron_density_of_states_mass_mₑ": 0.88, "effective_density_of_conduction_states_at_300_K_per_cm3": 2.1e+19, "distance_to_the_next_conduction_band_of_its_spin_eV": 0.57, "hole_mass_mₑ": 7.6, "hole_masses_by_direction_mₑ": {"along b": 2.8, "at 17° from c": 43, "at 13° from the normal to the bc plane": "over 50"}, "hole_density_of_states_mass_mₑ": 9.5, "effective_density_of_valence_states_at_300_K_per_cm3": 7.4e+20, "distance_to_the_next_valence_band_of_its_spin_eV": 0.23}, "structure": {"cell": {"a": 4.199, "b": 6.333, "c": 7.556, "alpha": 79.88, "beta": 68.04, "gamma": 87.25}, "sites": [["Ba", "1a", 0, 0, 0], ["Cr", "1b", 0, 0, 0.5], ["Sn", "2i", 0.3545, 0.4952, 0.2651], ["F", "2i", 0.2227, 0.8522, 0.6679], ["F", "2i", 0.1153, 0.404, 0.8117], ["F", "2i", 0.2984, 0.8655, 0.2792], ["F", "2i", 0.5243, 0.7009, -0.0297]], "relaxed_in": "r²SCAN+U+rVV10 (U = 1 eV on Cr)", "starting_structure": "a calculated one from the Alexandria database"}, "ground_state": {"method": "r²SCAN+U+rVV10", "program": "dft", "energy_above_hull_meV_per_atom": 72, "magnetic_order": "antiferromagnetic"}, "notes_on_the_results": {"notes": ["Holes: 2.83 mₑ along b, 42.9 at 17° from c and 52 at 13° from the normal to the bc plane, with a harmonic mean of 7.58. Their density-of-states mass, with all bands and valleys, is 9.52 mₑ. At the edge's own wavevector, the next band of its spin lies 0.33 eV lower. Among the states within 0.1 eV of the edge, that vertical distance falls to about 0.23 eV.", "The magnetic cell is twice as large as the crystal's primitive cell. That folds the bands, so the next band can be the same one, brought from another wavevector.", "The remaining notes are on the crystal's structure and ground state.", "The crystal's relaxation moved far from the starting structure.", "The crystal's strongest bonds, judged by their lengths, formed layers before its relaxation, and now form a three-dimensional network."], "on_the_method": {"known_error": "We have no test on magnets or on bands as narrow as its holes', whose masses depend strongly on the functional and the U, and whose real carriers often hop as small polarons."}}, "run_times": {"this_property": ["r²SCAN+U+rVV10 single point with band energies, 6 runs (24 atoms, 120 k-points, spin-polarised): from 28 s (bands at 1 k-point) to 92 s (bands at 255 k-points) on 16 vCPUs (AMD EPYC), summing to 6.7 min.", "BoltzTraP2, band interpolation and Boltzmann transport (24 atoms, 8 bands, 495 irreducible k-points): 7 s on 4 vCPUs (Intel Xeon).", "Together these used 1.8 vCPU-hours."]}}